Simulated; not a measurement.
{"formula": "Ba3Au9Sn2", "space_group": "Immm", "property": "optical response and colour of a metal", "method": {"name": "r²SCAN", "program": "dft", "known_error": "In our tests on 21 metals, its reflectance near 633 nm missed the measured one by 4 percentage points in the median, but by 19 to 28 in copper, TiN and AuAl₂, and in an earlier test by 38 in VN."}, "notes": ["The spectrum is that of independent particles, without local fields or spin–orbit coupling. The free electrons' damping isn't calculated, but taken as 0.1 eV. The transitions between bands are smeared by 0.1 eV, and their lifetimes, which would smooth peaks and dips, are left out.", "A reflectance is a flat surface's at normal incidence, and the colour is that of its mirror reflection in daylight. They and ε are means over polarisations. The film is free-standing and has that mean ε, and the sunlight is AM1.5G. The sphere is far smaller than the wavelength, and a value for a range is a mean over photon energy.", "r²SCAN puts the filled d bands of Au too high, so any transitions from them begin too low, in a true metal by some tenths of an eV.", "The lowest plasmon is taken as the first energy at which ε₁ rises through zero with an ε₂ under 2, or under 5 if that zero is sharp. The strongest peak of energy loss can lie far higher. Over 8 eV ε₁ often grazes zero, so the plasmon can be many eV wide, and another zero could have counted. Its energy hasn't been tested against measurement."], "values": {"unscreened_plasma_energy_of_free_electrons_eV": 3.66, "least_unscreened_plasma_energy_over_polarisations_eV": 3.25, "polarisation_of_plasmon_and_onset": "along a", "lowest_plasmon_eV": 10.08, "interband_onset_eV": null, "reflectance_percent": {"450 nm": 54, "550 nm": 63, "633 nm": 62, "650 nm": 62}, "permittivity_at_633_nm": {"ε1": -8.2, "ε2": 18}, "interband_ε2": {"0.5 eV": 50, "0.75 eV": 50, "1 eV": 45, "1.25 eV": 38, "1.5 eV": 24, "2 eV": 17, "3 eV": 7.0, "5 eV": 5.6}, "plasmonic_quality_−ε1/ε2_at_633_nm": 0.47, "colour_CIELAB": {"L*": 83, "a*": -1, "b*": 7, "C*": 8}, "sunlight_absorbed_by_an_opaque_piece_percent": 37, "daylight_through_a_10_nm_film_percent": 31, "width_of_hyperbolic_range_eV": 0.0, "absorption_of_a_small_sphere_in_water_um2_per_um3": {"400 to 700 nm": 25, "700 to 1350 nm": 4.8}, "mean_interband_ε2_from_800_to_2500_nm": 42}, "structure": {"cell": {"a": 4.812, "b": 9.873, "c": 14.528}, "sites": [["Ba", "2a", 0, 0, 0], ["Ba", "4i", 0, 0, 0.2858], ["Au", "2d", 0.5, 0, 0.5], ["Au", "8l", 0, 0.2871, 0.1361], ["Au", "8l", 0, 0.3596, 0.3462], ["Sn", "4h", 0, 0.1813, 0.5]], "relaxed_in": "r²SCAN", "starting_structure": "a calculated one from the Alexandria database"}, "ground_state": {"method": "r²SCAN", "program": "dft", "energy_above_hull_meV_per_atom": 57, "magnetic_order": "none"}, "notes_on_the_results": {"notes": ["The free electrons' plasma energy is 3.66 eV (4.0 along a, 3.7 along b and 3.2 along c). The plasmon is given for light polarised along a, where the crystal conducts best. That polarisation's ε₁ first rises through zero at 0.61 eV, but with an ε₂ of 61 that is too damped to count as a plasmon. The lowest zero that is sharp, or has little loss, is the plasmon at 10.08 eV.", "For light polarised along a, the ε₂ of the transitions between bands is already over 1 at 0.3 eV, the lowest energy that is looked at, so no onset is given. A clear window, in which it stays under 1 just above the plasmon, is looked for only where the plasmon lies under 5 eV.", "At 633 nm, by axis, ε is −14 + 17i along a, −8.0 + 18i along b and −3.1 + 18i along c. Depending on the polarisation, it reflects 70% along a, 62% along b and 55% along c, a contrast of 15 points.", "The absorption of a small sphere of it in water has no strong, clear peak between 0.5 and 5 eV, but rises to 73 μm² per μm³ by 5 eV. The sphere's plasmon needs ε₁ near −3.5 and a small ε₂.", "From 3.55 eV to 4.43 eV, ε₁ is negative for one polarisation and positive for another, and that is the widest of several such stretches. But to count as hyperbolic it has to be larger in size than ε₂ in both, and no such range is 0.05 eV wide. Within that stretch it comes nearest at 4.08 eV, where ε is −1.3 + 4.9i along a, 1.4 + 6.1i along b and 0.16 + 7.7i along c."]}, "run_times": {"this_property": ["r²SCAN single point with independent-particle optics (14 atoms, 189 k-points, 227 bands, k·p interpolation between the k-points): 5.1 min on 4 vCPUs (Intel Xeon)."]}}